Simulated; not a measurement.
{"formula": "Ag2HgSnS4", "space_group": "Pmn2_1", "property": "effective masses", "method": {"name": "r²SCAN+rVV10 without spin–orbit coupling or phonons, as the bare bands' conductivity masses, averaged over each edge's carriers at 300 K", "program": "The DFT code and BoltzTraP2 26.3.1"}, "notes": ["A carrier's mass is the harmonic mean over directions.", "The distance to the next band is the least at one k-point, among the states within 0.1 eV of the edge.", "A density-of-states mass gives the effective density of states at 300 K, and can lie under the conductivity mass where a band isn't parabolic.", "The remaining notes are on the crystal's structure and ground state.", "r²SCAN+rVV10 puts Cu's and Ag's filled d levels too high, so such a compound's gap is typically 0.6 to 1.1 eV too narrow, and can close."], "caution": "Some of these results are doubtful; see the notes after them.", "values": {"electron_mass_mₑ": 0.1, "electron_masses_by_direction_mₑ": {"along a": 0.094, "along c": 0.098, "along b": 0.11}, "electron_density_of_states_mass_mₑ": 0.089, "effective_density_of_conduction_states_at_300_K_per_cm3": 6.7e+17, "conduction_bottom_at": "Γ", "distance_to_the_next_conduction_band_eV": 1.17, "hole_mass_mₑ": 0.7, "hole_masses_by_direction_mₑ": {"along a": 0.31, "along c": 1.8, "along b": 2.0}, "hole_density_of_states_mass_mₑ": 1.0, "effective_density_of_valence_states_at_300_K_per_cm3": 2.6e+19, "valence_top_at": "Γ", "distance_to_the_next_valence_band_eV": 0.09}, "structure": {"cell": {"a": 8.003, "b": 7.174, "c": 6.772}, "sites": [["Ag", "4b", 0.2545, 0.1692, 0], ["Hg", "2a", 0, 0.647, 0.0154], ["Sn", "2a", 0, 0.3323, 0.5142], ["S", "2a", 0, 0.3208, 0.158], ["S", "2a", 0, 0.6474, 0.6361], ["S", "4b", 0.243, 0.1636, 0.6296]], "relaxed_in": "r²SCAN+rVV10", "starting_structure": "a calculated one from the Materials Project"}, "ground_state": {"method": "r²SCAN+rVV10", "program": "dft", "energy_above_hull_meV_per_atom": 17, "magnetic_order": "none"}, "notes_on_the_results": {"notes": ["The gap of these bands, 0.35 eV, is well under HSE06's with spin–orbit coupling, 1.02, so a light band's mass is probably too light."], "on_the_method": {"known_error": "These bands' gap is far from HSE06's, which our tests don't cover, and a light band's mass can then be off by a factor of two or more."}}, "run_times": {"this_property": ["r²SCAN+rVV10 single point with band energies, 6 runs (16 atoms, 72 k-points): from 22 s (bands at 36 k-points) to 45 s (bands at 320 k-points) on 16 vCPUs (AMD EPYC), summing to 3.3 min.", "BoltzTraP2, band interpolation and Boltzmann transport (16 atoms, 5 bands, 374 irreducible k-points): 13 s on 4 vCPUs (AMD EPYC).", "Together these used 54 vCPU-minutes."]}}